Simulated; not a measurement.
{"formula": "Ti3NbN4", "space_group": "Pm-3m", "property": "surface energy and work function", "of": {"face": "(1 0 0)", "terminations": ["TiNbN2, with Ti2N2 at 2.14 Å beneath it as cut", "Ti2N2, with TiNbN2 at 2.14 Å beneath it as cut"]}, "method": {"name": "r²SCAN on a slab", "program": "dft", "known_error": "In our r²SCAN tests, work functions were 0.2 eV too low on average and up to 0.7 (37 faces of 16 crystals), and five elements' mean surface energies within 21% of measurement; compounds' are untested."}, "notes": ["The surface stress is rough: in our test on one face of a metal, it went from 0.8 to 1.9 N/m with the mesh and the thickness.", "The cut breaks 21.8 Ti–Nb (3.03 Å), 21.8 Ti–Ti (3.03 Å), 16.3 Ti–N (2.14 Å) and 5.4 Nb–N (2.14 Å) bonds per nm², for the two new faces together.", "The slab's two sides differ, so its energy and stress are their means, and any pair of numbers is in the order of the terminations.", "The slab is bare and stoichiometric. A learned potential (PET-OMat) chose its cut and starting positions, from which r²SCAN relaxed it, with its middle held. A reconstruction may have been missed, and no other thickness was tried."], "caution": "Some of these results are doubtful; see the notes after them.", "structure": {"cell": {"a": 4.285}, "sites": [["Ti", "3c", 0, 0.5, 0.5], ["Nb", "1a", 0, 0, 0], ["N", "1b", 0.5, 0.5, 0.5], ["N", "3d", 0.5, 0, 0]], "relaxed_in": "r²SCAN", "starting_structure": "an ordered model of a disordered alloy, made by putting other elements into a structure from the Materials Project or the Crystallography Open Database and relaxing it with the learned potential PET-OMat", "slab": {"atoms": 24, "thickness_A": 12.9, "surface_cell": {"a": 4.29, "b": 4.29, "gamma": 90.0}}}, "values": {"mean_surface_energy_J_per_m2": 1.49, "work_function_eV": [2.71, 2.9], "mean_tensile_surface_stress_averaged_over_directions_N_per_m": 4.6, "outer_atoms_move_out_from_slab_middle_A": [{"Ti": -0.15, "Nb": -0.12, "N": 0.08}, {"Ti": -0.12, "N": {"least": 0.0, "greatest": 0.12}}]}, "ground_state": {"method": "r²SCAN", "program": "dft", "energy_above_hull_meV_per_atom": 61, "magnetic_order": "none"}, "notes_on_the_results": {"notes": ["The final run, on a finer mesh than the relaxation's, leaves forces of up to 0.11 eV/Å, so the moves are rough."]}, "run_times": {"this_property": ["The learned potential PET-OMat, first guess at the structure, which DFT may not use (8 atoms): 8 s on 4 vCPUs (Intel Xeon).", "The learned potential PET-OMat, screening and relaxations of candidate slabs, 3 runs (at most 112 atoms): from 21 s (1 face) to 40 s (7 faces) on 16 vCPUs, summing to 90 s.", "r²SCAN relaxation in a fixed cell, 4 runs (cell with vacuum): from 11 s (24 atoms, 81 k-points, 5 steps) to 76 s (48 atoms, 36 k-points, 6 steps) on 16 vCPUs (AMD EPYC), summing to 3.7 min.", "r²SCAN single point, 4 runs (cell with vacuum): from 10 s (24 atoms, 169 k-points) to 68 s (48 atoms, 78 k-points) on 16 vCPUs (AMD EPYC), summing to 3.1 min.", "r²SCAN single point, 3 runs (8 atoms): from 13 s (2,704 k-points) to 38 s (2,652 k-points) on 4 vCPUs, summing to 71 s.", "Together these used 2.3 vCPU-hours.", "These runs were for 4 cuts of its faces together."]}}